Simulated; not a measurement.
{"formula": "NiPdTe3", "space_group": "Cmc2_1", "property": "plasma frequency and Fermi velocity", "method": {"name": "r²SCAN", "program": "The DFT code and BoltzTraP2 26.3.1", "known_error": "In our tests on 28 metals, its plasma frequencies missed the measured ones by 13% in the median and were mostly too high, most of all in the magnets Fe and FeSn, at 1.7 and 2.6 times the measured."}, "notes": ["BoltzTraP2 interpolated the bands from 432 irreducible k-points. The sums over the Fermi surface are at 300 K, without spin–orbit coupling. The plasma frequency is Drude's, unscreened. All electrons are taken to have one mean free path λ, which isn't calculated. Correlations that make electrons heavier are left out."], "values": {"plasma_frequency_eV": 3.33, "rms_fermi_velocity_1e5_m_per_s": 4.35, "resistivity_times_mean_free_path_1e-16_ohm_m2": 20.7, "lowest_plasma_frequency_eV": 2.69, "highest_plasma_frequency_eV": 3.88, "resistivity_times_mean_free_path_along_best_axis_1e-16_ohm_m2": 15.8, "resistivity_times_mean_free_path_along_worst_axis_1e-16_ohm_m2": 31.4}, "structure": {"cell": {"a": 3.958, "b": 20.656, "c": 5.528}, "sites": [["Ni", "4a", 0, 0.1743, 0], ["Pd", "4a", 0, 0.4843, 0.0062], ["Te", "4a", 0, 0.0589, 0.8009], ["Te", "4a", 0, 0.2866, 0.2195], ["Te", "4a", 0, 0.3696, 0.7663]], "relaxed_in": "r²SCAN", "starting_structure": "a calculated one from the Alexandria database"}, "ground_state": {"method": "r²SCAN", "program": "dft", "energy_above_hull_meV_per_atom": 46, "magnetic_order": "none"}, "notes_on_the_results": {"notes": ["The plasma frequency is 3.88 eV along a, 3.31 along c and 2.69 along b, with a root mean square of 3.33. On their own k-mesh, these sums have 0.51 states per eV and atom at the Fermi level.", "The resistivity times λ is 15.8 × 10⁻¹⁶ Ω m² along a, 20.1 along c and 31.4 along b, with a harmonic mean of 20.7."]}, "run_times": {"this_property": ["r²SCAN single point with band energies, 5 runs (10 atoms, 200 k-points): from 17 s (bands at 68 k-points) to 47 s (bands at 432 k-points) on 16 vCPUs (AMD EPYC), summing to 2.8 min.", "BoltzTraP2, band interpolation and Boltzmann transport, 3 runs (10 atoms, 7 bands): from 3 s (68 irreducible k-points) to 4 s (432 irreducible k-points) on 4 vCPUs (AMD EPYC), summing to 11 s.", "Together these used 45 vCPU-minutes."]}}